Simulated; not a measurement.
{"formula": "N2TeS2", "space_group": "C2/m", "property": "electric field gradients and quadrupole couplings", "method": {"name": "r²SCAN+rVV10", "program": "dft", "known_error": "In our tests on 74 crystals, 83 quadrupole couplings of various elements lay typically 10% from the measured ones, and within 25% four times in five, though small ones can be far off."}, "notes": ["The gradients are for atoms at rest. Vzz is the tensor's principal value of largest size. A coupling is the size of eQVzz/h, for the isotope's tabulated quadrupole moment Q (Stone, IAEA, INDC(NDS)-0833, 2021).", "Spin–orbit coupling is left out, which can move the gradients at and beside Te. In our tests it moved some heavy elements' by next to nothing, and Bi's in Bi₂Se₃ by over half.", "The remaining notes are on the crystal's structure and ground state.", "Without spin–orbit coupling, a narrow gap in r²SCAN+rVV10 of a compound of Sb, Te, Hg or Tl can be too wide as well as too narrow."], "values": {"sites": {"N": {"Vzz_1e21_V_per_m2": -11.5, "asymmetry": 0.01, "Vzz_axis": "towards a neighbouring N", "isotope": "14N", "quadrupole_coupling_size_MHz": 5.66, "highest_NQR_line_MHz": 4.25}, "Te": {"Vzz_1e21_V_per_m2": 1.57, "asymmetry": 0.04}, "S": {"Vzz_1e21_V_per_m2": -0.75, "asymmetry": 0.03, "isotope": "33S", "quadrupole_coupling_size_MHz": 1.26, "highest_NQR_line_MHz": 0.631}}}, "structure": {"cell": {"a": 6.567, "b": 3.785, "c": 10.066, "beta": 109.91}, "sites": [["N", "4i", 0.4575, 0, 0.5382], ["Te", "2a", 0, 0, 0], ["S", "4i", 0.248, 0, 0.8368]], "relaxed_in": "r²SCAN+rVV10", "starting_structure": "a calculated one from the Alexandria database"}, "ground_state": {"method": "r²SCAN+rVV10", "program": "dft", "energy_above_hull_meV_per_atom": 68, "magnetic_order": "none"}, "notes_on_the_results": {"notes": ["By Löwdin's projections, N's p orbital along the axis of Vzz holds 1.35 electrons, and the two across it 0.99 each on average. These counts move charge from anions to cations, so they compare only between sites with like neighbours, and to about 0.03 electron. In our tests such counts followed large changes of a gradient, but not always those of about 10%."]}, "run_times": {"this_property": ["r²SCAN+rVV10 single point with electric field gradients (5 atoms, 400 k-points): 11 s on 4 vCPUs (AMD EPYC).", "r²SCAN+rVV10 single point (5 atoms, 400 k-points): 13 s on 4 vCPUs (AMD EPYC).", "Together these used 96 vCPU-seconds."]}}